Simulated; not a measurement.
{"material": "amorphous Al₀.₇Y₀.₃O₁.₅ on monolayer WSe₂", "family": "amorphous insulators on monolayer channels", "design": {"channel": "WSe2", "host": "Al", "guest": "Y", "share": 0.3, "nitrogen": 0}, "what": "one periodic stack of amorphous Al₀.₇Y₀.₃O₁.₅ and monolayer WSe₂, with two interfaces", "formula": "Al38W12Y16H8O85Se24", "method": "A stack is periodic, with one perfect trigonal prismatic sheet of 12 formula units between the two faces of a film of the insulator. The film was melted and quenched alone by the learned potential PET-MAD, with every mass set to 25 u, and four hydrogens on each face, which extra anions balance (two H₂O in an oxide). Restraints kept it within 21 Å, the anions apart, and each hydrogen on an anion near its face. That potential, with D3's dispersion, laid the sheet on the film and set the stack's height. Then r²SCAN+rVV10 relaxed its atoms for up to about eight steps at Γ, and r²SCAN at one other k-point lined up the sheet and the film's middle by the potentials at their atoms. The insulator's edges are medians over 6 cells of the glass alone, which PET-MAD quenched and r²SCAN relaxed. They are from PBE0 with 1/ε∞ of exact exchange, in one snapshot of PET-MAD's zero-point and 300 K vibrations. The sheet is cut from the 2H crystal, as r²SCAN+rVV10 relaxes that. Its edges are the free sheet's in HSE06, each moved as spin–orbit coupling moves r²SCAN's. The code is our DFT code, but for the crystal, the spin–orbit shifts and the glass's ε∞, which are VASP's.", "check_against_measurements": {"summary": "This method failed its check, against 20 barriers for holes by photoemission on MoS₂ and WS₂ of one or more layers. A change of insulator was 1.31 eV off (root mean square), where 0.5 was allowed and predicting no change gives 1.28. The values were 1.0 eV off, and the worst, one each of TiO₂ and ZnO, 2.5 eV. Three changes of channel on silica were 0.95 eV off, against 0.57. Six conduction edges by internal photoemission were from 0.4 eV too low to 1.4 eV too high. These figures are from before hydrogen was tethered to the anions in the melt. The channel's gap, which the barrier for electrons subtracts, is unchecked, as are the density, the permittivity and the bonds.", "properties": {}}, "caveats": ["The barriers rest on the dipoles of the film's faces, which the potential and the assumed amount of hydrogen set, and the standard errors leave that out. The potential feels no long-range field, and nothing keeps a film unpolarised. So a stack's barriers are for the film's middle, between faces whose own can differ by 2 eV. An insulator that is grown on a sheet may meet it quite differently, and its screening of the sheet's gap isn't included.", "A stack has a gap if r²SCAN gives it over 0.3 eV at its one k-point. The others are averaged in, and the mean is unsound if they are the majority.", "By our own rule, a cell is partly crystallised if its cations' strongest Bragg peak is over half a perfect crystal's. Glassy ones have 0.15 to 0.4 of it, and some lie between.", "The hybrid's gaps of these glasses can miss those of real films by about 2 eV either way. Silica's is 9.9 eV against a measured 8.9 (Afanas'ev and Stesmans, 2000).", "The quick quench leaves defects in some films, such as molecules of water, or silicon with under four anions."], "this_stack": {"electron_barrier_ev": 1.42, "hole_barrier_ev": 3.408, "r2scan_gap_at_one_k_point_ev": 2.27}, "mean_of_all_stacks": {"electron_barrier_ev": 1.811, "hole_barrier_ev": 3.004, "percent_with_a_gap": 100.0}, "partly_crystallised": false, "strongest_bragg_peak_of_the_cations": 0.198, "closest_pair_across_without_hydrogen": {"atoms": "Se–O", "angstrom": 3.03}, "hydrogens_on_no_anion": 0, "oxygens_with_two_or_more_hydrogens": 0, "quench_ps": 14.7, "structure_from_learned_potential": {"lattice_angstrom": [[11.424, 0.0, 0.0], [-5.712, 9.894, 0.0], [0.0, 0.0, 26.598]], "sites_fractional": [["W", 0.182, 0.674, 0.0498], ["Se", 0.8501, 0.3422, 0.9889], ["Se", 0.8494, 0.3419, 0.1133], ["W", 0.3481, 0.0071, 0.0493], ["Se", 0.0154, 0.6733, 0.9871], ["Se", 0.0163, 0.6764, 0.1124], ["W", 0.1823, 0.1745, 0.0486], ["Se", 0.848, 0.8403, 0.9867], ["Se", 0.8494, 0.8407, 0.112], ["W", 0.3485, 0.5076, 0.0498], ["Se", 0.0141, 0.1744, 0.9872], ["Se", 0.0147, 0.1729, 0.1112], ["W", 0.5142, 0.8396, 0.0502], ["Se", 0.182, 0.5072, 0.9872], ["Se", 0.1827, 0.5083, 0.1127], ["W", 0.5153, 0.3414, 0.0498], ["Se", 0.1828, 0.0079, 0.986], ["Se", 0.1816, 0.0081, 0.1107], ["W", 0.6819, 0.6741, 0.0497], ["Se", 0.3497, 0.3419, 0.9867], ["Se", 0.3473, 0.3398, 0.112], ["W", 0.8479, 0.0061, 0.0497], ["Se", 0.515, 0.6739, 0.9872], ["Se", 0.5152, 0.6736, 0.1126], ["W", 0.6827, 0.1747, 0.0509], ["Se", 0.3489, 0.8402, 0.9872], ["Se", 0.348, 0.8415, 0.1124], ["W", 0.8495, 0.5087, 0.0504], ["Se", 0.5168, 0.1745, 0.9883], ["Se", 0.514, 0.1739, 0.1125], ["W", 0.0154, 0.841, 0.0489], ["Se", 0.6827, 0.5071, 0.9872], ["Se", 0.6816, 0.5078, 0.1126], ["W", 0.0163, 0.3422, 0.0504], ["Se", 0.6809, 0.0068, 0.9884], ["Se", 0.6818, 0.0065, 0.1128], ["Al", 0.575, 0.7751, 0.4489], ["Al", 0.5853, 0.2184, 0.8611], ["Y", 0.6156, 0.4455, 0.5787], ["O", 0.9968, 0.3228, 0.5555], ["O", 0.1698, 0.9618, 0.3221], ["Y", 0.3056, 0.0564, 0.8294], ["Y", 0.4165, 0.1325, 0.3449], ["O", 0.3936, 0.8191, 0.5846], ["O", 0.5691, 0.6926, 0.6813], ["Al", 0.9094, 0.6389, 0.3669], ["Al", 0.7273, 0.7261, 0.3853], ["O", 0.6329, 0.2889, 0.3574], ["O", 0.574, 0.3169, 0.4583], ["O", 0.0653, 0.9249, 0.4854], ["Al", 0.6687, 0.2167, 0.7052], ["Y", 0.7359, 0.1682, 0.3266], ["O", 0.0453, 0.0095, 0.6161], ["O", 0.7561, 0.8237, 0.4419], ["O", 0.1244, 0.1938, 0.2247], ["O", 0.9654, 0.6439, 0.4852], ["O", 0.0384, 0.0894, 0.3082], ["O", 0.5016, 0.0876, 0.6964], ["O", 0.8017, 0.7053, 0.6678], ["O", 0.7712, 0.2722, 0.649], ["Al", 0.9198, 0.2, 0.7199], ["Al", 0.7133, 0.4833, 0.7892], ["Y", 0.1033, 0.5164, 0.3385], ["O", 0.2716, 0.3059, 0.4518], ["Y", 0.9136, 0.9834, 0.7894], ["O", 0.3561, 0.4922, 0.8282], ["Al", 0.2205, 0.0561, 0.6223], ["O", 0.8393, 0.5468, 0.5871], ["O", 0.2614, 0.461, 0.378], ["O", 0.7427, 0.1395, 0.744], ["Al", 0.9285, 0.049, 0.6397], ["O", 0.5404, 0.4339, 0.6536], ["Y", 0.3537, 0.4292, 0.3091], ["O", 0.9776, 0.3884, 0.7237], ["Al", 0.2772, 0.6515, 0.5809], ["Al", 0.3902, 0.6416, 0.681], ["O", 0.2623, 0.7392, 0.3411], ["O", 0.7426, 0.0997, 0.5544], ["O", 0.8683, 0.2066, 0.2664], ["Al", 0.7096, 0.8178, 0.5611], ["O", 0.0703, 0.9394, 0.8105], ["O", 0.2495, 0.8158, 0.4766], ["O", 0.0122, 0.2128, 0.7753], ["Al", 0.3495, 0.8109, 0.752], ["Al", 0.9004, 0.4912, 0.725], ["O", 0.1459, 0.3833, 0.2905], ["O", 0.206, 0.6624, 0.7713], ["O", 0.8831, 0.0083, 0.7048], ["O", 0.595, 0.5104, 0.7483], ["O", 0.9288, 0.2806, 0.3769], ["Al", 0.6912, 0.1897, 0.5947], ["O", 0.8672, 0.792, 0.3443], ["O", 0.1034, 0.5825, 0.5615], ["O", 0.3279, 0.2273, 0.2924], ["Al", 0.1757, 0.0926, 0.2684], ["Al", 0.0439, 0.9319, 0.553], ["Al", 0.9189, 0.6752, 0.6347], ["O", 0.1588, 0.9835, 0.22], ["O", 0.7226, 0.3794, 0.7297], ["O", 0.8726, 0.8921, 0.5352], ["Al", 0.8784, 0.1956, 0.5143], ["O", 0.6493, 0.2822, 0.5536], ["O", 0.5017, 0.8359, 0.7807], ["Y", 0.3862, 0.3451, 0.7171], ["O", 0.3645, 0.0576, 0.4223], ["O", 0.7102, 0.2019, 0.8968], ["O", 0.0598, 0.7854, 0.3946], ["O", 0.0123, 0.021, 0.4069], ["O", 0.9347, 0.5071, 0.3907], ["Y", 0.8522, 0.2656, 0.8297], ["O", 0.5439, 0.0414, 0.6052], ["O", 0.2898, 0.1692, 0.6712], ["Al", 0.6352, 0.2266, 0.4909], ["O", 0.0323, 0.4322, 0.8441], ["O", 0.7403, 0.8016, 0.7556], ["O", 0.2796, 0.9188, 0.7567], ["Y", 0.1644, 0.4563, 0.7865], ["O", 0.2172, 0.8454, 0.8664], ["Al", 0.6244, 0.0054, 0.794], ["Al", 0.4464, 0.5354, 0.5276], ["O", 0.4675, 0.4045, 0.3787], ["O", 0.5987, 0.8442, 0.5191], ["Y", 0.0855, 0.7545, 0.8014], ["O", 0.0284, 0.7836, 0.5855], ["O", 0.8921, 0.5907, 0.7741], ["O", 0.6009, 0.6369, 0.5632], ["O", 0.3499, 0.5226, 0.73], ["Al", 0.0149, 0.9518, 0.3497], ["O", 0.4934, 0.8636, 0.425], ["Y", 0.4868, 0.8206, 0.3399], ["O", 0.7988, 0.2653, 0.4723], ["Al", 0.3826, 0.4619, 0.4198], ["Y", 0.3393, 0.1838, 0.4881], ["O", 0.01, 0.6517, 0.312], ["O", 0.0681, 0.4132, 0.4591], ["O", 0.3639, 0.1827, 0.762], ["O", 0.5095, 0.0219, 0.3204], ["O", 0.7617, 0.9044, 0.6234], ["O", 0.4429, 0.6437, 0.2812], ["O", 0.9814, 0.2184, 0.6555], ["O", 0.4315, 0.3768, 0.5367], ["O", 0.4366, 0.2057, 0.8798], ["O", 0.4746, 0.5921, 0.4651], ["Al", 0.0228, 0.2198, 0.2713], ["O", 0.7148, 0.9653, 0.3358], ["Al", 0.638, 0.5794, 0.6871], ["Al", 0.0944, 0.7948, 0.4596], ["O", 0.7402, 0.5748, 0.392], ["O", 0.5629, 0.6977, 0.3808], ["Al", 0.9818, 0.6355, 0.5473], ["O", 0.7664, 0.0281, 0.8282], ["O", 0.7112, 0.36, 0.8296], ["O", 0.5339, 0.0787, 0.8189], ["O", 0.3949, 0.8002, 0.6883], ["O", 0.6777, 0.5883, 0.8344], ["Y", 0.5458, 0.6558, 0.7886], ["O", 0.2938, 0.5414, 0.5376], ["Al", 0.1191, 0.4595, 0.5197], ["Y", 0.0124, 0.4184, 0.6345], ["O", 0.2561, 0.5621, 0.6373], ["O", 0.9788, 0.5896, 0.6717], ["Al", 0.9172, 0.3772, 0.4273], ["Al", 0.4122, 0.9274, 0.6433], ["Al", 0.6155, 0.4005, 0.3979], ["Y", 0.0782, 0.2354, 0.4123], ["O", 0.9449, 0.1175, 0.4786], ["Al", 0.5464, 0.9536, 0.5479], ["Al", 0.7467, 0.8356, 0.689], ["O", 0.2317, 0.0625, 0.5569], ["Al", 0.9205, 0.9495, 0.4665], ["Al", 0.3381, 0.0622, 0.7124], ["O", 0.5163, 0.0474, 0.4987], ["Al", 0.1501, 0.7996, 0.3368], ["O", 0.2703, 0.9485, 0.6527], ["Al", 0.3993, 0.9359, 0.4504], ["H", 0.1538, 0.8989, 0.2268], ["H", 0.0924, 0.1548, 0.192], ["H", 0.7804, 0.9518, 0.3181], ["H", 0.4227, 0.6565, 0.2472], ["H", 0.6866, 0.1167, 0.9124], ["H", 0.6822, 0.571, 0.8695], ["H", 0.2589, 0.8139, 0.8901], ["H", 0.3542, 0.4563, 0.8612]]}, "structure_after_r2scan": {"lattice_angstrom": [[11.424, 0.0, 0.0], [-5.712, 9.894, 0.0], [0.0, 0.0, 26.598]], "sites_fractional": [["W", 0.2066, 0.6886, 0.0477], ["Se", 0.8734, 0.3562, 0.9857], ["Se", 0.8746, 0.3568, 0.1115], ["W", 0.3729, 0.0224, 0.0478], ["Se", 0.0397, 0.6881, 0.9848], ["Se", 0.0407, 0.6904, 0.1105], ["W", 0.2077, 0.1891, 0.0467], ["Se", 0.8732, 0.8548, 0.9844], ["Se", 0.8743, 0.8553, 0.1105], ["W", 0.3727, 0.5216, 0.0477], ["Se", 0.039, 0.1892, 0.9847], ["Se", 0.0398, 0.1882, 0.1088], ["W", 0.5392, 0.8546, 0.0484], ["Se", 0.2066, 0.5223, 0.9847], ["Se", 0.2069, 0.5226, 0.1108], ["W", 0.5394, 0.3557, 0.0481], ["Se", 0.2077, 0.0224, 0.9839], ["Se", 0.2068, 0.0232, 0.1098], ["W", 0.7071, 0.6891, 0.0477], ["Se", 0.3746, 0.3564, 0.9843], ["Se", 0.3719, 0.3545, 0.1106], ["W", 0.8726, 0.0203, 0.0475], ["Se", 0.5397, 0.6887, 0.9851], ["Se", 0.5398, 0.6879, 0.1107], ["W", 0.7077, 0.1897, 0.049], ["Se", 0.3738, 0.8556, 0.9852], ["Se", 0.3724, 0.8555, 0.1108], ["W", 0.8738, 0.5224, 0.0482], ["Se", 0.5411, 0.1895, 0.9867], ["Se", 0.5392, 0.1888, 0.1112], ["W", 0.0406, 0.8563, 0.0472], ["Se", 0.7067, 0.5216, 0.9851], ["Se", 0.7066, 0.5225, 0.1107], ["W", 0.0402, 0.3572, 0.0478], ["Se", 0.7056, 0.0213, 0.9864], ["Se", 0.7071, 0.0212, 0.1111], ["Al", 0.5682, 0.7705, 0.4497], ["Al", 0.5808, 0.2152, 0.8609], ["Y", 0.6092, 0.4408, 0.5786], ["O", 0.9886, 0.3202, 0.5557], ["O", 0.1635, 0.9575, 0.3231], ["Y", 0.3001, 0.0534, 0.8299], ["Y", 0.411, 0.1291, 0.3451], ["O", 0.3873, 0.8156, 0.585], ["O", 0.5634, 0.6891, 0.6818], ["Al", 0.9033, 0.6352, 0.3675], ["Al", 0.7205, 0.7215, 0.3861], ["O", 0.6273, 0.2843, 0.3585], ["O", 0.5673, 0.3134, 0.4588], ["O", 0.0583, 0.9205, 0.4863], ["Al", 0.6634, 0.2142, 0.7054], ["Y", 0.7284, 0.1622, 0.3273], ["O", 0.0383, 0.0065, 0.6169], ["O", 0.7496, 0.8192, 0.4428], ["O", 0.1168, 0.1879, 0.226], ["O", 0.9587, 0.6406, 0.4859], ["O", 0.0323, 0.0849, 0.3097], ["O", 0.4964, 0.0859, 0.6966], ["O", 0.7961, 0.7023, 0.6688], ["O", 0.766, 0.2703, 0.6491], ["Al", 0.9155, 0.1975, 0.7203], ["Al", 0.7079, 0.4811, 0.7894], ["Y", 0.0975, 0.5121, 0.3392], ["O", 0.2656, 0.3022, 0.4513], ["Y", 0.9097, 0.982, 0.7904], ["O", 0.3514, 0.4913, 0.8294], ["Al", 0.2134, 0.0523, 0.6231], ["O", 0.8332, 0.5431, 0.5878], ["O", 0.2555, 0.458, 0.3781], ["O", 0.7382, 0.1367, 0.7435], ["Al", 0.921, 0.0462, 0.6398], ["O", 0.5341, 0.4297, 0.6537], ["Y", 0.3455, 0.4235, 0.309], ["O", 0.9719, 0.3855, 0.7245], ["Al", 0.2705, 0.6481, 0.5815], ["Al", 0.3849, 0.6395, 0.6815], ["O", 0.2561, 0.7347, 0.3424], ["O", 0.7364, 0.0957, 0.5545], ["O", 0.8597, 0.1979, 0.2672], ["Al", 0.7031, 0.8141, 0.5618], ["O", 0.0658, 0.9356, 0.8112], ["O", 0.2429, 0.8121, 0.4772], ["O", 0.0095, 0.2116, 0.7753], ["Al", 0.3441, 0.809, 0.7527], ["Al", 0.8954, 0.4889, 0.7256], ["O", 0.1377, 0.3771, 0.2915], ["O", 0.2009, 0.6605, 0.772], ["O", 0.8786, 0.0061, 0.7052], ["O", 0.59, 0.5081, 0.7484], ["O", 0.9233, 0.2771, 0.3769], ["Al", 0.6863, 0.1861, 0.595], ["O", 0.8609, 0.7875, 0.3453], ["O", 0.0968, 0.5791, 0.5622], ["O", 0.3207, 0.2219, 0.2928], ["Al", 0.168, 0.0864, 0.269], ["Al", 0.0371, 0.9287, 0.5538], ["Al", 0.9122, 0.6714, 0.6353], ["O", 0.1448, 0.9735, 0.221], ["O", 0.718, 0.3764, 0.7305], ["O", 0.8662, 0.8898, 0.5359], ["Al", 0.8719, 0.1919, 0.5144], ["O", 0.6431, 0.2775, 0.5538], ["O", 0.4963, 0.8336, 0.7812], ["Y", 0.38, 0.3418, 0.7176], ["O", 0.3588, 0.0536, 0.4225], ["O", 0.7061, 0.1968, 0.896], ["O", 0.0536, 0.7819, 0.3955], ["O", 0.0057, 0.0163, 0.4078], ["O", 0.9296, 0.5037, 0.3913], ["Y", 0.847, 0.2646, 0.8289], ["O", 0.5395, 0.0378, 0.6059], ["O", 0.2819, 0.1651, 0.6723], ["Al", 0.6281, 0.2219, 0.4911], ["O", 0.0264, 0.4309, 0.8439], ["O", 0.735, 0.8011, 0.7565], ["O", 0.2742, 0.9167, 0.757], ["Y", 0.1605, 0.4547, 0.7875], ["O", 0.2198, 0.8436, 0.8655], ["Al", 0.6206, 0.0032, 0.7936], ["Al", 0.4394, 0.5313, 0.5285], ["O", 0.4612, 0.4003, 0.3788], ["O", 0.5923, 0.8402, 0.5197], ["Y", 0.08, 0.751, 0.8027], ["O", 0.0215, 0.7803, 0.5861], ["O", 0.8871, 0.5885, 0.7745], ["O", 0.5942, 0.633, 0.564], ["O", 0.3455, 0.5214, 0.7307], ["Al", 0.009, 0.947, 0.3507], ["O", 0.4866, 0.859, 0.4258], ["Y", 0.4792, 0.8147, 0.3408], ["O", 0.7914, 0.2598, 0.472], ["Al", 0.3773, 0.4595, 0.4197], ["Y", 0.3319, 0.1799, 0.4885], ["O", 0.0046, 0.6493, 0.3128], ["O", 0.0609, 0.4086, 0.4594], ["O", 0.3603, 0.1811, 0.7625], ["O", 0.5027, 0.0164, 0.3218], ["O", 0.7546, 0.9007, 0.6241], ["O", 0.4324, 0.6382, 0.2822], ["O", 0.9756, 0.2163, 0.6559], ["O", 0.4246, 0.3726, 0.537], ["O", 0.432, 0.2004, 0.8806], ["O", 0.4673, 0.5877, 0.4661], ["Al", 0.0152, 0.2135, 0.2724], ["O", 0.708, 0.9602, 0.3376], ["Al", 0.6315, 0.5756, 0.687], ["Al", 0.0879, 0.7913, 0.4604], ["O", 0.7339, 0.5704, 0.3927], ["O", 0.5557, 0.6922, 0.382], ["Al", 0.9755, 0.6324, 0.548], ["O", 0.7623, 0.0274, 0.8281], ["O", 0.7057, 0.3587, 0.8302], ["O", 0.5308, 0.0773, 0.8182], ["O", 0.39, 0.7982, 0.689], ["O", 0.6713, 0.585, 0.8345], ["Y", 0.5404, 0.6532, 0.7892], ["O", 0.2863, 0.5364, 0.5386], ["Al", 0.1122, 0.4561, 0.52], ["Y", 0.0061, 0.4158, 0.6348], ["O", 0.2495, 0.5597, 0.6382], ["O", 0.9727, 0.586, 0.672], ["Al", 0.9102, 0.3722, 0.4273], ["Al", 0.4069, 0.9247, 0.6438], ["Al", 0.6088, 0.3962, 0.3984], ["Y", 0.0719, 0.2309, 0.4122], ["O", 0.9397, 0.1142, 0.4791], ["Al", 0.5403, 0.9497, 0.5485], ["Al", 0.7409, 0.8329, 0.6898], ["O", 0.225, 0.06, 0.5576], ["Al", 0.914, 0.9458, 0.4673], ["Al", 0.333, 0.0598, 0.7128], ["O", 0.5093, 0.0432, 0.4993], ["Al", 0.1447, 0.7959, 0.3379], ["O", 0.265, 0.9457, 0.6532], ["Al", 0.3928, 0.932, 0.4508], ["H", 0.127, 0.8845, 0.2291], ["H", 0.0875, 0.152, 0.1927], ["H", 0.7758, 0.9493, 0.3202], ["H", 0.42, 0.6557, 0.2478], ["H", 0.6816, 0.1065, 0.9064], ["H", 0.6743, 0.566, 0.8696], ["H", 0.267, 0.8148, 0.8875], ["H", 0.3505, 0.4574, 0.8626]]}, "definitions": "The barrier for holes is the channel's valence edge less the insulator's, and that for electrons is the insulator's conduction edge less the channel's. By our own rule, the glass's valence edge passes over one filled level for every 20 anions, which in oxides usually puts it 0.2 to 0.7 eV under the highest, and with nitrogen can put it further. Its conduction edge passes over up to as many empty levels that are spread over fewer than ten atoms.", "run_times": ["r²SCAN and HSE06 on the channel in our DFT code, 2 runs (3 to 12 atoms): 24 to 45 s each on 16 vCPUs (AMD EPYC, Intel Xeon).", "melt, quench and vibrations of the glass with PET-MAD, 6 runs (115 atoms): 1,015 to 2,264 s each on 4 vCPUs (AMD EPYC, Intel Xeon).", "r²SCAN relaxation of the glass in our DFT code, 6 runs (115 atoms): 102 to 998 s each on 16 vCPUs (AMD EPYC, Intel Xeon).", "levels of the glass in our DFT code, once with HSE06 and twice with dielectric-dependent PBE0, 6 runs (115 atoms): 194 to 282 s each on 16 vCPUs (AMD EPYC, Intel Xeon).", "melt and quench of the film with PET-MAD, 16 runs (147 atoms): 1,697 to 2,931 s each on 4 vCPUs (AMD EPYC).", "relaxation of the sheet on the film with PET-MAD and D3, 16 runs (183 atoms): 533 to 839 s each on 4 vCPUs (AMD EPYC).", "r²SCAN+rVV10 relaxation of the stack in our DFT code, 16 runs (183 atoms): 62 to 148 s each on 16 vCPUs (AMD EPYC, Intel Xeon)."]}